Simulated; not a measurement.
{"formula": "Sc5N4", "space_group": "R-3m", "property": "Bader charges", "method": {"name": "r²SCAN, with Bader's analysis of the density", "program": "our DFT code", "known_error": "In our tests on over 100 crystals, our DFT code's and VASP's mean charges of an element differed by 0.01 e in the median, and by about 0.3 e at most, in perchlorates, where our DFT code's match a calculation with all the electrons."}, "notes": ["Sites are numbered by element in the order of the structure's list, and are given only where an element's atoms differ by 0.05 e or more.", "A Bader charge is not an oxidation state: in a salt it's usually smaller, and in an alloy it also counts how the atoms share the space.", "Our own script averages the atoms' charges, and gives any maximum of the density on a bond between two like atoms of a non-metal or metalloid to those atoms.", "Electrons between the atoms, as in an electride, count as an atom's unless the density has a maximum there."], "structure": {"cell": {"a": 3.203, "c": 39.28}, "sites": [["Sc", "3a", 0, 0, 0], ["Sc", "6c", 0, 0, 0.2045], ["Sc", "6c", 0, 0, 0.3976], ["N", "6c", 0, 0, 0.1008], ["N", "6c", 0, 0, 0.2999]], "relaxed_in": "r²SCAN", "starting_structure": "a calculated one, made by putting other elements into a structure from the Materials Project or the Crystallography Open Database and relaxing it with the learned potential PET-OMat"}, "values": {"mean_charges_e": {"Sc": 1.68, "N": -1.93}, "charges_of_unlike_sites_e": {"Sc1": 1.82, "Sc2": 1.47, "Sc3": 1.81}, "mean_basin_volumes_Å3": {"Sc": 10.5, "N": 14.4}, "electrons_outside_the_atoms_per_formula_unit": 0.67}, "ground_state": {"method": "r²SCAN", "program": "our DFT code", "energy_above_hull_meV_per_atom": 16, "magnetic_order": "none"}, "notes_on_the_results": {"notes": ["The density has maxima away from the nuclei, whose 0.67 electrons per formula unit belong to no atom.", "The basins leave out 5% of the cell, where the density is under 0.001 electrons per bohr³ or belongs to no atom."]}, "run_times": {"this_property": ["Our DFT code, r²SCAN single point with Bader charges (9 atoms, 675 k-points): 13 s on 4 vCPUs (AMD EPYC)."]}}